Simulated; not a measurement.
{"formula": "YInSnCl6", "space_group": "P312", "property": "band gap", "method": {"name": "HSE06, without phonons or spin–orbit coupling, but for the values that name the coupling", "program": "dft"}, "notes": ["HSE06's band edges were sought on its k-mesh, at points where the ground state's bands lie at or near their edges, and where its own levels pointed to a narrower gap. So a place that symmetry doesn't fix is usually taken from those bands, and is only rough.", "The change that spin–orbit coupling makes to the gap is from HSE06 made self-consistent with it.", "Coordinates of k are in the reciprocal axes of the conventional cell."], "structure": {"cell": {"a": 7.196, "c": 6.362}, "sites": [["Y", "1a", 0, 0, 0], ["In", "1d", "1/3", "2/3", 0.5], ["Sn", "1e", "2/3", "1/3", 0], ["Cl", "6l", 0.3137, 0.0258, 0.2375]], "relaxed_in": "r²SCAN+rVV10", "starting_structure": "a calculated one from the Alexandria database"}, "values": {"band_gap_eV": 4.02, "gap_type": "indirect", "valence_top_at": "Γ", "conduction_bottom_at": "near k = (0.33, 0.33, 0.05)", "least_direct_gap_eV": 4.06, "least_direct_gap_at": "Γ", "band_gap_with_spin_orbit_eV": 3.87, "least_direct_gap_with_spin_orbit_eV": 4.0}, "ground_state": {"method": "r²SCAN+rVV10", "program": "dft", "energy_above_hull_meV_per_atom": 63, "band_gap_eV": 3.51, "band_gap_with_spin_orbit_eV": 3.35, "magnetic_order": "none"}, "notes_on_the_results": {"on_the_method": {"known_error": "In our tests on ten ionic halides to which it gave 4 to 6 eV, HSE06 was 1.1 to 2.6 eV narrower than the measured band gap."}}, "run_times": {"this_property": ["HSE06 single point with band energies, 2 runs (9 atoms, 3×3×3 k-mesh): 13 s (bands at 3 k-points) and 15 s (bands at 5 k-points) on 16 vCPUs (AMD EPYC).", "HSE06+SOC single point with band energies (9 atoms, 3×3×3 k-mesh, bands at 3 k-points): 2.1 min on 16 vCPUs (AMD EPYC).", "Together these used 42 vCPU-minutes."]}}